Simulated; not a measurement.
{"series": "infrared bands: dissociative adsorption, as the reaction changes (crystal: Si; face: (001)-2×1; cover of the other sites: none; at the two atoms of one dimer (bare Si and bare Si))", "what_changes": "the reaction", "about": "These values are gathered from the members' own records, and the series may have further members that aren't given here. A pair of members is compared in the methods that have both. The methods disagree on it if two put it in opposite orders, each by more than any stated margin, and it's otherwise too close to tell if one is within that margin. Signs are counted likewise. A percentage is null where the mean size is within the margin. Agreement between methods doesn't show that they're right.", "quantities": [{"quantity": "the harmonic wavenumber of the mean A–H stretch of AH, after the step, in cm⁻¹", "methods_and_checks": ["Plane-wave PAW DFT on slabs in VASP 6.6.1, with each method's force constants at its own minimum, for the atoms around the named group alone. In the quantity's name, M stands for an added group's central atom, A for one of the face's own atoms other than C, N, O or a chalcogen, and Hal for a halogen. A mean is over r²SCAN+rVV10's modes of that motion, by our code's assignment, whatever their phase or intensity, so neither it nor a highest mode need be where a member's band peaks. The other methods' modes are matched to those. Anharmonicity, which these values lack, lowers a stretch of H by about 4%, or more if it's hydrogen-bonded. Against 31 measured bands of groups on semiconductors, r²SCAN+rVV10's wavenumbers (with anharmonicity for stretches of H, and otherwise harmonic) are a median 0.6% off, or 12 cm⁻¹, with 12 too high. 30 are within 6%, and the worst is 7% off. Of 23 differences of 20 cm⁻¹ or more between like bands, 23 have the right sign, and their median error is 30%. That passed our marks, which were a median of 2.5%, nine in ten within 6%, four signs in five, and differences to 50%."], "members": [{"member": "AsH₃(g) → AsH₂* + H*", "note": "Here it's the mean Si–H stretch of SiH on three Si.", "r²SCAN+rVV10": 2164.0, "rev-vdW-DF2": 2085.0, "PBEsol": 2099.0}, {"member": "BH₃(g) → BH₂* + H*", "note": "Here it's the mean Si–H stretch of SiH on three Si. Its own record lists a doubt.", "r²SCAN+rVV10": 2131.0, "rev-vdW-DF2": 2053.0}, {"member": "GeH₃CH₃(g) → GeH₂CH₃* + H*", "note": "Here it's the mean Si–H stretch of SiH on three Si.", "r²SCAN+rVV10": 2157.0, "rev-vdW-DF2": 2075.0, "PBEsol": 2087.0}, {"member": "GeH₄(g) → GeH₃* + H*", "note": "Here it's the mean Si–H stretch of SiH on three Si.", "r²SCAN+rVV10": 2158.0, "rev-vdW-DF2": 2076.0, "PBEsol": 2088.0}, {"member": "H₂O(g) → OH* + H*", "note": "Here it's the mean Si–H stretch of SiH on three Si.", "r²SCAN+rVV10": 2161.0, "rev-vdW-DF2": 2084.0, "PBEsol": 2096.0}, {"member": "NH₃(g) → NH₂* + H*", "note": "Here it's the mean Si–H stretch of SiH on three Si.", "r²SCAN+rVV10": 2155.0, "rev-vdW-DF2": 2078.0, "PBEsol": 2092.0}, {"member": "PH₃(g) → PH₂* + H*", "note": "Here it's the mean Si–H stretch of SiH on three Si.", "r²SCAN+rVV10": 2164.0, "rev-vdW-DF2": 2086.0, "PBEsol": 2100.0}, {"member": "SbH₃(g) → SbH₂* + H*", "note": "Here it's the mean Si–H stretch of SiH on three Si.", "r²SCAN+rVV10": 2162.0, "rev-vdW-DF2": 2083.0, "PBEsol": 2100.0}, {"member": "SiHCl₃(g) → SiCl₃* + H*", "note": "Here it's the mean Si–H stretch of SiH on three Si.", "r²SCAN+rVV10": 2168.0, "rev-vdW-DF2": 2087.0, "PBEsol": 2097.0}, {"member": "SiH₂Cl₂(g) → SiHCl₂* + H*", "note": "Here it's the mean Si–H stretch of SiH on three Si.", "r²SCAN+rVV10": 2164.0, "rev-vdW-DF2": 2084.0, "PBEsol": 2094.0}, {"member": "SiH₃CH₃(g) → SiH₂CH₃* + H*", "note": "Here it's the mean Si–H stretch of SiH on three Si.", "r²SCAN+rVV10": 2153.0, "rev-vdW-DF2": 2072.0, "PBEsol": 2083.0}, {"member": "SiH₃Cl(g) → SiH₂Cl* + H*", "note": "Here it's the mean Si–H stretch of SiH on three Si.", "r²SCAN+rVV10": 2158.0, "rev-vdW-DF2": 2078.0, "PBEsol": 2092.0}, {"member": "SiH₄(g) → SiH₃* + H*", "note": "Here it's the mean Si–H stretch of SiH on three Si.", "r²SCAN+rVV10": 2158.0, "rev-vdW-DF2": 2075.0, "PBEsol": 2087.0}, {"member": "Si₂H₆(g) → Si₂H₅* + H*", "note": "Here it's the mean Si–H stretch of SiH on three Si.", "r²SCAN+rVV10": 2152.0, "rev-vdW-DF2": 2073.0, "PBEsol": 2086.0}, {"member": "SnH₄(g) → SnH₃* + H*", "note": "Here it's the mean Si–H stretch of SiH on three Si.", "r²SCAN+rVV10": 2160.0, "rev-vdW-DF2": 2078.0, "PBEsol": 2089.0}], "agreement": {"margin": 10.0, "all methods": {"on_each_member's_sign": {"agree": 15, "disagree": 0}, "on_each_pair's_order": {"agree": 21, "disagree": 0, "too_close_to_tell": 84}}, "rev-vdW-DF2 against r²SCAN+rVV10": {"on_each_member's_sign": {"agree": 15, "disagree": 0}, "on_each_pair's_order": {"agree": 23, "disagree": 0, "too_close_to_tell": 82}, "mean_difference": -79.9, "mean_absolute_difference_as_percent_of_the_mean_size": 3.7, "mean_absolute_difference_in_changes_between_members_as_percent_of_their_mean_size": null}, "PBEsol against r²SCAN+rVV10": {"on_each_member's_sign": {"agree": 14, "disagree": 0}, "on_each_pair's_order": {"agree": 7, "disagree": 0, "too_close_to_tell": 84}, "mean_difference": -67.4, "mean_absolute_difference_as_percent_of_the_mean_size": 3.1, "mean_absolute_difference_in_changes_between_members_as_percent_of_their_mean_size": null}}}, {"quantity": "the harmonic wavenumber of the mean M–H stretch of MH₂, after the step, in cm⁻¹", "methods_and_checks": ["Plane-wave PAW DFT on slabs in VASP 6.6.1, with each method's force constants at its own minimum, for the atoms around the named group alone. In the quantity's name, M stands for an added group's central atom, A for one of the face's own atoms other than C, N, O or a chalcogen, and Hal for a halogen. A mean is over r²SCAN+rVV10's modes of that motion, by our code's assignment, whatever their phase or intensity, so neither it nor a highest mode need be where a member's band peaks. The other methods' modes are matched to those. Anharmonicity, which these values lack, lowers a stretch of H by about 4%, or more if it's hydrogen-bonded. Against 31 measured bands of groups on semiconductors, r²SCAN+rVV10's wavenumbers (with anharmonicity for stretches of H, and otherwise harmonic) are a median 0.6% off, or 12 cm⁻¹, with 12 too high. 30 are within 6%, and the worst is 7% off. Of 23 differences of 20 cm⁻¹ or more between like bands, 23 have the right sign, and their median error is 30%. That passed our marks, which were a median of 2.5%, nine in ten within 6%, four signs in five, and differences to 50%."], "members": [{"member": "AsH₃(g) → AsH₂* + H*", "note": "Here it's the mean As–H stretch of AsH₂ on Si.", "r²SCAN+rVV10": 2130.0, "rev-vdW-DF2": 2036.0, "PBEsol": 2048.0}, {"member": "BH₃(g) → BH₂* + H*", "note": "Here it's the mean B–H stretch of BH₂ on Si. Its own record lists a doubt.", "r²SCAN+rVV10": 2608.0, "rev-vdW-DF2": 2548.0}, {"member": "GeH₃CH₃(g) → GeH₂CH₃* + H*", "note": "Here it's the mean Ge–H stretch of GeH₂ on C and Si.", "r²SCAN+rVV10": 2107.0, "rev-vdW-DF2": 2022.0, "PBEsol": 2052.0}, {"member": "PH₃(g) → PH₂* + H*", "note": "Here it's the mean P–H stretch of PH₂ on Si.", "r²SCAN+rVV10": 2346.0, "rev-vdW-DF2": 2252.0, "PBEsol": 2264.0}, {"member": "SbH₃(g) → SbH₂* + H*", "note": "Here it's the mean Sb–H stretch of SbH₂ on Si.", "r²SCAN+rVV10": 1889.0, "rev-vdW-DF2": 1793.0, "PBEsol": 1792.0}, {"member": "SiH₃CH₃(g) → SiH₂CH₃* + H*", "note": "Here it's the mean Si–H stretch of SiH₂ on C and Si.", "r²SCAN+rVV10": 2179.0, "rev-vdW-DF2": 2109.0, "PBEsol": 2119.0}, {"member": "SiH₃Cl(g) → SiH₂Cl* + H*", "note": "Here it's the mean Si–H stretch of SiH₂ on Cl and Si.", "r²SCAN+rVV10": 2207.0, "rev-vdW-DF2": 2131.0, "PBEsol": 2143.0}, {"member": "Si₂H₆(g) → Si₂H₅* + H*", "note": "Here it mixes the Si–H stretch of SiH₂ on two Si (50%) and the Si–H stretch of SiH₂ on Si (50%).", "r²SCAN+rVV10": 2196.0, "rev-vdW-DF2": 2123.0, "PBEsol": 2119.0}], "agreement": {"margin": 10.0, "all methods": {"on_each_member's_sign": {"agree": 8, "disagree": 0}, "on_each_pair's_order": {"agree": 25, "disagree": 0, "too_close_to_tell": 3}}, "rev-vdW-DF2 against r²SCAN+rVV10": {"on_each_member's_sign": {"agree": 8, "disagree": 0}, "on_each_pair's_order": {"agree": 27, "disagree": 0, "too_close_to_tell": 1}, "mean_difference": -81.0, "mean_absolute_difference_as_percent_of_the_mean_size": 3.7, "mean_absolute_difference_in_changes_between_members_as_percent_of_their_mean_size": 6.9}, "PBEsol against r²SCAN+rVV10": {"on_each_member's_sign": {"agree": 7, "disagree": 0}, "on_each_pair's_order": {"agree": 19, "disagree": 0, "too_close_to_tell": 2}, "mean_difference": -73.9, "mean_absolute_difference_as_percent_of_the_mean_size": 3.4, "mean_absolute_difference_in_changes_between_members_as_percent_of_their_mean_size": 11.5}}}, {"quantity": "the harmonic wavenumber of the mean scissor of MH₂, after the step, in cm⁻¹", "methods_and_checks": ["Plane-wave PAW DFT on slabs in VASP 6.6.1, with each method's force constants at its own minimum, for the atoms around the named group alone. In the quantity's name, M stands for an added group's central atom, A for one of the face's own atoms other than C, N, O or a chalcogen, and Hal for a halogen. A mean is over r²SCAN+rVV10's modes of that motion, by our code's assignment, whatever their phase or intensity, so neither it nor a highest mode need be where a member's band peaks. The other methods' modes are matched to those. Anharmonicity, which these values lack, lowers a stretch of H by about 4%, or more if it's hydrogen-bonded. Against 31 measured bands of groups on semiconductors, r²SCAN+rVV10's wavenumbers (with anharmonicity for stretches of H, and otherwise harmonic) are a median 0.6% off, or 12 cm⁻¹, with 12 too high. 30 are within 6%, and the worst is 7% off. Of 23 differences of 20 cm⁻¹ or more between like bands, 23 have the right sign, and their median error is 30%. That passed our marks, which were a median of 2.5%, nine in ten within 6%, four signs in five, and differences to 50%."], "members": [{"member": "AsH₃(g) → AsH₂* + H*", "note": "Here it's the mean scissor of AsH₂ on Si.", "r²SCAN+rVV10": 970.0, "rev-vdW-DF2": 939.0, "PBEsol": 926.0}, {"member": "BH₃(g) → BH₂* + H*", "note": "Here it's the mean scissor of BH₂ on Si. Its own record lists a doubt.", "r²SCAN+rVV10": 1103.0, "rev-vdW-DF2": 1070.0}, {"member": "GeH₃CH₃(g) → GeH₂CH₃* + H*", "note": "Here it's the mean scissor of GeH₂ on C and Si.", "r²SCAN+rVV10": 860.0, "rev-vdW-DF2": 832.0, "PBEsol": 826.0}, {"member": "PH₃(g) → PH₂* + H*", "note": "Here it's the mean scissor of PH₂ on Si.", "r²SCAN+rVV10": 1075.0, "rev-vdW-DF2": 1044.0, "PBEsol": 1023.0}, {"member": "SbH₃(g) → SbH₂* + H*", "note": "Here it's the mean scissor of SbH₂ on Si.", "r²SCAN+rVV10": 811.0, "rev-vdW-DF2": 780.0, "PBEsol": 772.0}, {"member": "SiH₃CH₃(g) → SiH₂CH₃* + H*", "note": "Here it's the mean scissor of SiH₂ on C and Si.", "r²SCAN+rVV10": 934.0, "rev-vdW-DF2": 900.0, "PBEsol": 885.0}, {"member": "SiH₃Cl(g) → SiH₂Cl* + H*", "note": "Here it's the mean scissor of SiH₂ on Cl and Si.", "r²SCAN+rVV10": 929.0, "rev-vdW-DF2": 895.0, "PBEsol": 878.0}, {"member": "Si₂H₆(g) → Si₂H₅* + H*", "note": "Here it mixes the scissor of SiH₂ on two Si (51%) and the scissor of SiH₂ on Si (49%).", "r²SCAN+rVV10": 904.0, "rev-vdW-DF2": 873.0, "PBEsol": 853.0}], "agreement": {"margin": 10.0, "all methods": {"on_each_member's_sign": {"agree": 8, "disagree": 0}, "on_each_pair's_order": {"agree": 27, "disagree": 0, "too_close_to_tell": 1}}, "rev-vdW-DF2 against r²SCAN+rVV10": {"on_each_member's_sign": {"agree": 8, "disagree": 0}, "on_each_pair's_order": {"agree": 27, "disagree": 0, "too_close_to_tell": 1}, "mean_difference": -31.6, "mean_absolute_difference_as_percent_of_the_mean_size": 3.3, "mean_absolute_difference_in_changes_between_members_as_percent_of_their_mean_size": 1.9}, "PBEsol against r²SCAN+rVV10": {"on_each_member's_sign": {"agree": 7, "disagree": 0}, "on_each_pair's_order": {"agree": 20, "disagree": 0, "too_close_to_tell": 1}, "mean_difference": -45.7, "mean_absolute_difference_as_percent_of_the_mean_size": 4.9, "mean_absolute_difference_in_changes_between_members_as_percent_of_their_mean_size": 8.2}}}, {"quantity": "the harmonic wavenumber of the highest heavy-atom stretch of MH₂, after the step, in cm⁻¹", "methods_and_checks": ["Plane-wave PAW DFT on slabs in VASP 6.6.1, with each method's force constants at its own minimum, for the atoms around the named group alone. In the quantity's name, M stands for an added group's central atom, A for one of the face's own atoms other than C, N, O or a chalcogen, and Hal for a halogen. A mean is over r²SCAN+rVV10's modes of that motion, by our code's assignment, whatever their phase or intensity, so neither it nor a highest mode need be where a member's band peaks. The other methods' modes are matched to those. Anharmonicity, which these values lack, lowers a stretch of H by about 4%, or more if it's hydrogen-bonded. Against 31 measured bands of groups on semiconductors, r²SCAN+rVV10's wavenumbers (with anharmonicity for stretches of H, and otherwise harmonic) are a median 0.6% off, or 12 cm⁻¹, with 12 too high. 30 are within 6%, and the worst is 7% off. Of 23 differences of 20 cm⁻¹ or more between like bands, 23 have the right sign, and their median error is 30%. That passed our marks, which were a median of 2.5%, nine in ten within 6%, four signs in five, and differences to 50%."], "members": [{"member": "BH₃(g) → BH₂* + H*", "note": "Here it's the highest heavy-atom stretch of BH₂ on Si. Its own record lists a doubt.", "r²SCAN+rVV10": 696.0, "rev-vdW-DF2": 680.0}, {"member": "PH₃(g) → PH₂* + H*", "note": "Here it's the highest heavy-atom stretch of PH₂ on Si.", "r²SCAN+rVV10": 465.0, "rev-vdW-DF2": 447.0, "PBEsol": 454.0}], "agreement": {"margin": 10.0, "all methods": {"on_each_member's_sign": {"agree": 2, "disagree": 0}, "on_each_pair's_order": {"agree": 1, "disagree": 0}}, "rev-vdW-DF2 against r²SCAN+rVV10": {"on_each_member's_sign": {"agree": 2, "disagree": 0}, "on_each_pair's_order": {"agree": 1, "disagree": 0}, "mean_difference": -17.0, "mean_absolute_difference_as_percent_of_the_mean_size": 2.9, "mean_absolute_difference_in_changes_between_members_as_percent_of_their_mean_size": 0.9}}}, {"quantity": "the harmonic wavenumber of the mean C–H stretch of CH₃ on M, after the step, in cm⁻¹", "methods_and_checks": ["Plane-wave PAW DFT on slabs in VASP 6.6.1, with each method's force constants at its own minimum, for the atoms around the named group alone. In the quantity's name, M stands for an added group's central atom, A for one of the face's own atoms other than C, N, O or a chalcogen, and Hal for a halogen. A mean is over r²SCAN+rVV10's modes of that motion, by our code's assignment, whatever their phase or intensity, so neither it nor a highest mode need be where a member's band peaks. The other methods' modes are matched to those. Anharmonicity, which these values lack, lowers a stretch of H by about 4%, or more if it's hydrogen-bonded. Against 31 measured bands of groups on semiconductors, r²SCAN+rVV10's wavenumbers (with anharmonicity for stretches of H, and otherwise harmonic) are a median 0.6% off, or 12 cm⁻¹, with 12 too high. 30 are within 6%, and the worst is 7% off. Of 23 differences of 20 cm⁻¹ or more between like bands, 23 have the right sign, and their median error is 30%. That passed our marks, which were a median of 2.5%, nine in ten within 6%, four signs in five, and differences to 50%."], "members": [{"member": "GeH₃CH₃(g) → GeH₂CH₃* + H*", "note": "Here it's the mean C–H stretch of CH₃ on Ge.", "r²SCAN+rVV10": 3091.0, "rev-vdW-DF2": 3002.0, "PBEsol": 3024.0}, {"member": "SiH₃CH₃(g) → SiH₂CH₃* + H*", "note": "Here it's the mean C–H stretch of CH₃ on Si.", "r²SCAN+rVV10": 3077.0, "rev-vdW-DF2": 2991.0, "PBEsol": 3014.0}], "agreement": {"margin": 10.0, "all methods": {"on_each_member's_sign": {"agree": 2, "disagree": 0}, "on_each_pair's_order": {"agree": 0, "disagree": 0, "too_close_to_tell": 1}}, "rev-vdW-DF2 against r²SCAN+rVV10": {"on_each_member's_sign": {"agree": 2, "disagree": 0}, "on_each_pair's_order": {"agree": 1, "disagree": 0}, "mean_difference": -87.5, "mean_absolute_difference_as_percent_of_the_mean_size": 2.8, "mean_absolute_difference_in_changes_between_members_as_percent_of_their_mean_size": 21.4}, "PBEsol against r²SCAN+rVV10": {"on_each_member's_sign": {"agree": 2, "disagree": 0}, "on_each_pair's_order": {"agree": 0, "disagree": 0, "too_close_to_tell": 1}, "mean_difference": -65.0, "mean_absolute_difference_as_percent_of_the_mean_size": 2.1, "mean_absolute_difference_in_changes_between_members_as_percent_of_their_mean_size": 28.6}}}, {"quantity": "the harmonic wavenumber of the mean umbrella of CH₃ on M, after the step, in cm⁻¹", "methods_and_checks": ["Plane-wave PAW DFT on slabs in VASP 6.6.1, with each method's force constants at its own minimum, for the atoms around the named group alone. In the quantity's name, M stands for an added group's central atom, A for one of the face's own atoms other than C, N, O or a chalcogen, and Hal for a halogen. A mean is over r²SCAN+rVV10's modes of that motion, by our code's assignment, whatever their phase or intensity, so neither it nor a highest mode need be where a member's band peaks. The other methods' modes are matched to those. Anharmonicity, which these values lack, lowers a stretch of H by about 4%, or more if it's hydrogen-bonded. Against 31 measured bands of groups on semiconductors, r²SCAN+rVV10's wavenumbers (with anharmonicity for stretches of H, and otherwise harmonic) are a median 0.6% off, or 12 cm⁻¹, with 12 too high. 30 are within 6%, and the worst is 7% off. Of 23 differences of 20 cm⁻¹ or more between like bands, 23 have the right sign, and their median error is 30%. That passed our marks, which were a median of 2.5%, nine in ten within 6%, four signs in five, and differences to 50%."], "members": [{"member": "GeH₃CH₃(g) → GeH₂CH₃* + H*", "note": "Here it's the mean umbrella of CH₃ on Ge.", "r²SCAN+rVV10": 1246.0, "rev-vdW-DF2": 1216.0, "PBEsol": 1195.0}, {"member": "SiH₃CH₃(g) → SiH₂CH₃* + H*", "note": "Here it's the mean umbrella of CH₃ on Si.", "r²SCAN+rVV10": 1265.0, "rev-vdW-DF2": 1235.0, "PBEsol": 1208.0}], "agreement": {"margin": 10.0, "all methods": {"on_each_member's_sign": {"agree": 2, "disagree": 0}, "on_each_pair's_order": {"agree": 1, "disagree": 0}}, "rev-vdW-DF2 against r²SCAN+rVV10": {"on_each_member's_sign": {"agree": 2, "disagree": 0}, "on_each_pair's_order": {"agree": 1, "disagree": 0}, "mean_difference": -30.0, "mean_absolute_difference_as_percent_of_the_mean_size": 2.4, "mean_absolute_difference_in_changes_between_members_as_percent_of_their_mean_size": 0.0}, "PBEsol against r²SCAN+rVV10": {"on_each_member's_sign": {"agree": 2, "disagree": 0}, "on_each_pair's_order": {"agree": 1, "disagree": 0}, "mean_difference": -54.0, "mean_absolute_difference_as_percent_of_the_mean_size": 4.3, "mean_absolute_difference_in_changes_between_members_as_percent_of_their_mean_size": 31.6}}}, {"quantity": "the harmonic wavenumber of the mean M–H stretch of MH₃, after the step, in cm⁻¹", "methods_and_checks": ["Plane-wave PAW DFT on slabs in VASP 6.6.1, with each method's force constants at its own minimum, for the atoms around the named group alone. In the quantity's name, M stands for an added group's central atom, A for one of the face's own atoms other than C, N, O or a chalcogen, and Hal for a halogen. A mean is over r²SCAN+rVV10's modes of that motion, by our code's assignment, whatever their phase or intensity, so neither it nor a highest mode need be where a member's band peaks. The other methods' modes are matched to those. Anharmonicity, which these values lack, lowers a stretch of H by about 4%, or more if it's hydrogen-bonded. Against 31 measured bands of groups on semiconductors, r²SCAN+rVV10's wavenumbers (with anharmonicity for stretches of H, and otherwise harmonic) are a median 0.6% off, or 12 cm⁻¹, with 12 too high. 30 are within 6%, and the worst is 7% off. Of 23 differences of 20 cm⁻¹ or more between like bands, 23 have the right sign, and their median error is 30%. That passed our marks, which were a median of 2.5%, nine in ten within 6%, four signs in five, and differences to 50%."], "members": [{"member": "GeH₄(g) → GeH₃* + H*", "note": "Here it's the mean Ge–H stretch of GeH₃ on Si.", "r²SCAN+rVV10": 2132.0, "rev-vdW-DF2": 2050.0, "PBEsol": 2079.0}, {"member": "SiH₄(g) → SiH₃* + H*", "note": "Here it's the mean Si–H stretch of SiH₃ on Si.", "r²SCAN+rVV10": 2205.0, "rev-vdW-DF2": 2132.0, "PBEsol": 2142.0}, {"member": "SnH₄(g) → SnH₃* + H*", "note": "Here it's the mean Sn–H stretch of SnH₃ on Si.", "r²SCAN+rVV10": 1896.0, "rev-vdW-DF2": 1818.0, "PBEsol": 1854.0}], "agreement": {"margin": 10.0, "all methods": {"on_each_member's_sign": {"agree": 3, "disagree": 0}, "on_each_pair's_order": {"agree": 3, "disagree": 0}}, "rev-vdW-DF2 against r²SCAN+rVV10": {"on_each_member's_sign": {"agree": 3, "disagree": 0}, "on_each_pair's_order": {"agree": 3, "disagree": 0}, "mean_difference": -77.7, "mean_absolute_difference_as_percent_of_the_mean_size": 3.7, "mean_absolute_difference_in_changes_between_members_as_percent_of_their_mean_size": 2.9}, "PBEsol against r²SCAN+rVV10": {"on_each_member's_sign": {"agree": 3, "disagree": 0}, "on_each_pair's_order": {"agree": 3, "disagree": 0}, "mean_difference": -52.7, "mean_absolute_difference_as_percent_of_the_mean_size": 2.5, "mean_absolute_difference_in_changes_between_members_as_percent_of_their_mean_size": 6.8}}}, {"quantity": "the harmonic wavenumber of the mean umbrella of MH₃, after the step, in cm⁻¹", "methods_and_checks": ["Plane-wave PAW DFT on slabs in VASP 6.6.1, with each method's force constants at its own minimum, for the atoms around the named group alone. In the quantity's name, M stands for an added group's central atom, A for one of the face's own atoms other than C, N, O or a chalcogen, and Hal for a halogen. A mean is over r²SCAN+rVV10's modes of that motion, by our code's assignment, whatever their phase or intensity, so neither it nor a highest mode need be where a member's band peaks. The other methods' modes are matched to those. Anharmonicity, which these values lack, lowers a stretch of H by about 4%, or more if it's hydrogen-bonded. Against 31 measured bands of groups on semiconductors, r²SCAN+rVV10's wavenumbers (with anharmonicity for stretches of H, and otherwise harmonic) are a median 0.6% off, or 12 cm⁻¹, with 12 too high. 30 are within 6%, and the worst is 7% off. Of 23 differences of 20 cm⁻¹ or more between like bands, 23 have the right sign, and their median error is 30%. That passed our marks, which were a median of 2.5%, nine in ten within 6%, four signs in five, and differences to 50%."], "members": [{"member": "GeH₄(g) → GeH₃* + H*", "note": "Here it's the mean umbrella of GeH₃ on Si.", "r²SCAN+rVV10": 770.0, "rev-vdW-DF2": 746.0, "PBEsol": 735.0}, {"member": "SiH₄(g) → SiH₃* + H*", "note": "Here it's the mean umbrella of SiH₃ on Si.", "r²SCAN+rVV10": 858.0, "rev-vdW-DF2": 829.0, "PBEsol": 804.0}, {"member": "SnH₄(g) → SnH₃* + H*", "note": "Here it's the mean umbrella of SnH₃ on Si.", "r²SCAN+rVV10": 645.0, "rev-vdW-DF2": 619.0, "PBEsol": 616.0}], "agreement": {"margin": 10.0, "all methods": {"on_each_member's_sign": {"agree": 3, "disagree": 0}, "on_each_pair's_order": {"agree": 3, "disagree": 0}}, "rev-vdW-DF2 against r²SCAN+rVV10": {"on_each_member's_sign": {"agree": 3, "disagree": 0}, "on_each_pair's_order": {"agree": 3, "disagree": 0}, "mean_difference": -26.3, "mean_absolute_difference_as_percent_of_the_mean_size": 3.5, "mean_absolute_difference_in_changes_between_members_as_percent_of_their_mean_size": 2.3}, "PBEsol against r²SCAN+rVV10": {"on_each_member's_sign": {"agree": 3, "disagree": 0}, "on_each_pair's_order": {"agree": 3, "disagree": 0}, "mean_difference": -39.3, "mean_absolute_difference_as_percent_of_the_mean_size": 5.2, "mean_absolute_difference_in_changes_between_members_as_percent_of_their_mean_size": 11.7}}}, {"quantity": "the harmonic wavenumber of the highest heavy-atom stretch of MH₃, after the step, in cm⁻¹", "methods_and_checks": ["Plane-wave PAW DFT on slabs in VASP 6.6.1, with each method's force constants at its own minimum, for the atoms around the named group alone. In the quantity's name, M stands for an added group's central atom, A for one of the face's own atoms other than C, N, O or a chalcogen, and Hal for a halogen. A mean is over r²SCAN+rVV10's modes of that motion, by our code's assignment, whatever their phase or intensity, so neither it nor a highest mode need be where a member's band peaks. The other methods' modes are matched to those. Anharmonicity, which these values lack, lowers a stretch of H by about 4%, or more if it's hydrogen-bonded. Against 31 measured bands of groups on semiconductors, r²SCAN+rVV10's wavenumbers (with anharmonicity for stretches of H, and otherwise harmonic) are a median 0.6% off, or 12 cm⁻¹, with 12 too high. 30 are within 6%, and the worst is 7% off. Of 23 differences of 20 cm⁻¹ or more between like bands, 23 have the right sign, and their median error is 30%. That passed our marks, which were a median of 2.5%, nine in ten within 6%, four signs in five, and differences to 50%."], "members": [{"member": "GeH₄(g) → GeH₃* + H*", "note": "Here it's the highest heavy-atom stretch of GeH₃ on Si.", "r²SCAN+rVV10": 418.0, "rev-vdW-DF2": 404.0, "PBEsol": 408.0}, {"member": "SiH₄(g) → SiH₃* + H*", "note": "Here it's the highest heavy-atom stretch of SiH₃ on Si.", "r²SCAN+rVV10": 467.0, "rev-vdW-DF2": 452.0, "PBEsol": 453.0}], "agreement": {"margin": 10.0, "all methods": {"on_each_member's_sign": {"agree": 2, "disagree": 0}, "on_each_pair's_order": {"agree": 1, "disagree": 0}}, "rev-vdW-DF2 against r²SCAN+rVV10": {"on_each_member's_sign": {"agree": 2, "disagree": 0}, "on_each_pair's_order": {"agree": 1, "disagree": 0}, "mean_difference": -14.5, "mean_absolute_difference_as_percent_of_the_mean_size": 3.3, "mean_absolute_difference_in_changes_between_members_as_percent_of_their_mean_size": 2.0}, "PBEsol against r²SCAN+rVV10": {"on_each_member's_sign": {"agree": 2, "disagree": 0}, "on_each_pair's_order": {"agree": 1, "disagree": 0}, "mean_difference": -12.0, "mean_absolute_difference_as_percent_of_the_mean_size": 2.7, "mean_absolute_difference_in_changes_between_members_as_percent_of_their_mean_size": 8.2}}}, {"quantity": "the harmonic wavenumber of the highest heavy-atom stretch of Hal on M, after the step, in cm⁻¹", "methods_and_checks": ["Plane-wave PAW DFT on slabs in VASP 6.6.1, with each method's force constants at its own minimum, for the atoms around the named group alone. In the quantity's name, M stands for an added group's central atom, A for one of the face's own atoms other than C, N, O or a chalcogen, and Hal for a halogen. A mean is over r²SCAN+rVV10's modes of that motion, by our code's assignment, whatever their phase or intensity, so neither it nor a highest mode need be where a member's band peaks. The other methods' modes are matched to those. Anharmonicity, which these values lack, lowers a stretch of H by about 4%, or more if it's hydrogen-bonded. Against 31 measured bands of groups on semiconductors, r²SCAN+rVV10's wavenumbers (with anharmonicity for stretches of H, and otherwise harmonic) are a median 0.6% off, or 12 cm⁻¹, with 12 too high. 30 are within 6%, and the worst is 7% off. Of 23 differences of 20 cm⁻¹ or more between like bands, 23 have the right sign, and their median error is 30%. That passed our marks, which were a median of 2.5%, nine in ten within 6%, four signs in five, and differences to 50%."], "members": [{"member": "SiHCl₃(g) → SiCl₃* + H*", "note": "Here it's the highest heavy-atom stretch of Cl on Si.", "r²SCAN+rVV10": 580.0, "rev-vdW-DF2": 556.0, "PBEsol": 569.0}, {"member": "SiH₂Cl₂(g) → SiHCl₂* + H*", "note": "Here it's the highest heavy-atom stretch of Cl on Si.", "r²SCAN+rVV10": 565.0, "rev-vdW-DF2": 539.0, "PBEsol": 556.0}, {"member": "SiH₃Cl(g) → SiH₂Cl* + H*", "note": "Here it's the highest heavy-atom stretch of Cl on Si.", "r²SCAN+rVV10": 526.0, "rev-vdW-DF2": 498.0, "PBEsol": 512.0}], "agreement": {"margin": 10.0, "all methods": {"on_each_member's_sign": {"agree": 3, "disagree": 0}, "on_each_pair's_order": {"agree": 3, "disagree": 0}}, "rev-vdW-DF2 against r²SCAN+rVV10": {"on_each_member's_sign": {"agree": 3, "disagree": 0}, "on_each_pair's_order": {"agree": 3, "disagree": 0}, "mean_difference": -26.0, "mean_absolute_difference_as_percent_of_the_mean_size": 4.7, "mean_absolute_difference_in_changes_between_members_as_percent_of_their_mean_size": 7.4}, "PBEsol against r²SCAN+rVV10": {"on_each_member's_sign": {"agree": 3, "disagree": 0}, "on_each_pair's_order": {"agree": 3, "disagree": 0}, "mean_difference": -11.3, "mean_absolute_difference_as_percent_of_the_mean_size": 2.0, "mean_absolute_difference_in_changes_between_members_as_percent_of_their_mean_size": 9.3}}}]}